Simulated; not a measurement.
{"formula": "In3AlAs4", "space_group": "P-43m", "property": "a dopant's or impurity's charge states, levels and formation energy", "of": {"defect": "Zr on Al's site"}, "series": ["Guests on Al's site in In3AlAs4 (P-43m)", "Zr on Al's site in different crystals"], "results": {"r²SCAN+rVV10": {"method": {"name": "r²SCAN+rVV10 supercell at one k-point, searched from several starting structures in PBEsol, corrected for its size, and set against HSE06's band edges, with the energies of the states that are stable or nearly so from a larger supercell of 96 atoms at four k-points", "program": "VASP 6.6.1 for the supercells and the alignment of the band edges, and our DFT code for the host's permittivities, gap in HSE06 and competing phases, with our own scripts for the search, the relaxations and the size correction", "known_error": "As it's run here, against 33 measured levels of 4d and 5d metals on a site (21 in Si or Ge), this method was 0.18 eV off on average, or 14% of the gap (35% at worst), and mostly too high, where guessing mid-gap is 26% off. Any that it didn't find in the gap (5) count as at its edge. That passed our mark. As it's run here, 16 levels of single donors were 0.12 eV from measured ones on average, or 39% of their mean depth. It gave no value for 4 more, which may be the harder ones. The tests of the method as it's run here weren't blind: the calculation, and our rules for which values count, were refined after results on those cases had been seen, though nothing was fitted to them. With earlier builds and no larger supercell, a blind test missed our pass mark on 20 donors, whose depths were 0.15 eV from measured ones on average (75% of the mean depth). Formation energies were checked only for 8 interstitial 3d metals in Si, and were 0.43 eV (16%) from measured ones on average, and mostly too low.", "formation_energies": "They are VASP's, all lowered by 0.01 eV, which is our DFT code's difference from it on single points at a charge of +1, each with its own elements. That is because VASP's PAW files here are lighter."}, "values": {"host_band_gap_in_HSE06_eV": 1.04, "stable_charges": [1, 0], "transition_levels": [{"charges": "+1/0", "rests_on": "a hydrogen-like model with r²SCAN's band mass", "above_valence_band_eV": 1.03, "below_conduction_band_eV": 0.01, "kind": "shallow donor"}], "formation_energy_with_fermi_level_at_valence_band_top_eV": {"+1": 0.97, "0": 2.0}, "formation_energy_with_fermi_level_in_mid_gap_eV": 1.49, "growth_for_these_energies": {"favours_the_defect": "most", "chemical_potentials_from_elements_at_0_K_eV": {"Zr": -2.0, "Al": -0.49}, "in_equilibrium_with": ["the phases into which the crystal would decompose, in its place", "solid AlAs from the Materials Project", "solid ZrAs from the Materials Project"]}}, "bader_charges": {"method": "Bader's partition of r²SCAN+rVV10's density in our DFT code, on VASP's structures and spins, in units of e. They are usually much smaller than formal charges.", "by_the_cell's_charge": {"+1": {"guest": 1.81, "atom_that_it_replaces": 2.08, "nearest_neighbours": [{"element": "As", "count": 4, "mean_charge": -1.04, "in_the_perfect_crystal": -1.15}]}}}, "second_code": {"method": "Our DFT code repeated the stable states in r²SCAN+rVV10 as single points on VASP's structures and spins, with its own PAW files and its own energies of the elements. It then searched each for a lower electronic state, with the spin free and the atoms held. The structures, the band edges, any change in a larger supercell and any hydrogen-like estimate are taken from the first calculation, so those aren't checked.", "formation_energy_from_the_elements_in_mid_gap": {"VASP_eV": -0.01, "dft_eV": -0.02}, "search_by_charge": {"+1": "It found no state more than 0.05 eV lower."}}}, "HSE06": {"method": {"name": "HSE06 supercell at one k-point, with the atoms relaxed from where r²SCAN+rVV10 left them after a search in PBEsol, and corrected for its size, with r²SCAN+rVV10's changes of energy in a larger supercell of 96 atoms at four k-points", "program": "Our DFT code, after the semilocal runs in VASP 6.6.1, with our own scripts for the search, the relaxations and the size correction", "known_error": "As it's run here, against 33 measured levels of 4d and 5d metals on a site (21 in Si or Ge), this method was 0.12 eV off on average, or 10% of the gap (32% at worst), and mostly too high, where guessing mid-gap is 26% off. Any that it didn't find in the gap (6) count as at its edge. That passed our mark. As it's run here, 19 levels of single donors were 0.10 eV from measured ones on average, or 32% of their mean depth. It gave no value for 1 more, which may be the harder ones. The tests of the method as it's run here weren't blind: the calculation, and our rules for which values count, were refined after results on those cases had been seen, though nothing was fitted to them. With an earlier build of VASP, no larger supercell and the atoms held, a blind test missed our pass mark on 20 donors, whose depths were 0.13 eV from measured ones on average (59% of the mean depth)."}, "values": {"host_band_gap_eV": 1.04, "stable_charges": [1, 0], "transition_levels": [{"charges": "+1/0", "rests_on": "a hydrogen-like model with r²SCAN's band mass", "above_valence_band_eV": 1.04, "below_conduction_band_eV": 0.0, "kind": "shallow donor"}]}}, "DD-RSH-CAM": {"method": {"name": "DD-RSH-CAM supercell at one k-point, with the atoms relaxed from where r²SCAN+rVV10 left them after a search in PBEsol, and corrected for its size, with r²SCAN+rVV10's changes of energy in a larger supercell of 96 atoms at four k-points", "program": "Our DFT code, after the semilocal runs in VASP 6.6.1, with our own scripts for the search, the relaxations and the size correction", "known_error": "As it's run here, against 31 measured levels of 4d and 5d metals on a site (21 in Si or Ge), this method was 0.17 eV off on average, or 13% of the gap (32% at worst), and mostly too high, where guessing mid-gap is 25% off. Any that it didn't find in the gap (6) count as at its edge. That passed our mark. It gave no value for 2 more. As it's run here, 20 levels of single donors were 0.15 eV from measured ones on average, or 50% of their mean depth, and mostly too deep. The tests of the method as it's run here weren't blind: the calculation, and our rules for which values count, were refined after results on those cases had been seen, though nothing was fitted to them. With an earlier build of VASP, no larger supercell and the atoms held, a blind test missed our pass mark on 17 donors, whose depths were 0.19 eV from measured ones on average (79% of the mean depth)."}, "values": {"host_band_gap_eV": 1.15, "stable_charges": [1, 0], "transition_levels": [{"charges": "+1/0", "rests_on": "a hydrogen-like model with r²SCAN's band mass", "above_valence_band_eV": 1.15, "below_conduction_band_eV": 0.0, "kind": "shallow donor"}]}}}, "agreement": "The functionals r²SCAN+rVV10, HSE06 and DD-RSH-CAM agree that this defect can turn positive (a donor level), and that it is stable at a charge of +1 and 0. A level counts here however deep it is, and needn't dope the crystal. The one level that can be compared is (+1/0): r²SCAN+rVV10, HSE06 and DD-RSH-CAM make it shallow by the same hydrogen-like model, and differ by 1% of the gap. These results aren't independent: the hybrids start from r²SCAN+rVV10's structures and spins, or from each other's, and try no other charge, and r²SCAN+rVV10 takes HSE06's band edges.", "formation_energy_from_the_elements_in_mid_gap": {"about": "The guest comes from its element at 0 K, and any atom that it replaces returns to its own, so no compound limits their chemical potentials. The Fermi level is in the middle of HSE06's gap, and each method has its own lowest charge there. The elements have r²SCAN's structures and magnetic orders in each method, but for weak moments and moves worth under 0.05 eV, and any change that r²SCAN found in a larger supercell is added in each. Unless it's noted otherwise, the r²SCAN and rev-vdW-DF2 values are VASP's, shifted by our DFT code's difference from it on single points in r²SCAN. The HSE06 value comes from the same code and supercells as its levels, with no dispersion forces. The rev-vdW-DF2 value comes from single points in VASP on r²SCAN's structures and spins, at each charge within 0.5 eV of the lowest in r²SCAN. HSE06's and rev-vdW-DF2's formation energies haven't been checked against measurements. HSE06's value rests on elemental Zr, and a hybrid is poorly suited to a metal with partly filled d bands.", "r²SCAN+rVV10": {"program": "VASP, shifted towards our DFT code", "charge": 1, "energy_eV": -0.02}, "HSE06": {"program": "our DFT code", "charge": 1, "energy_eV": 0.11, "by_charge_with_fermi_level_at_valence_band_top_eV": {"+1": -0.41}}, "rev-vdW-DF2": {"program": "VASP, shifted towards our DFT code", "charge": 1, "energy_eV": 0.31}, "agreement": {"on_the_sign": "too near zero to tell", "spread_eV": 0.33, "spread_as_percent_of_the_mean_size": 225}}, "explaining_quantities": {"about": "These are for the first supercell, and the charges that came out stable, except those whose energy is only an estimate. Each functional relaxes from the last one's structure, and stops once it's predicted to gain under 8 meV more (16 in r²SCAN, after its first step), so distances may be a few hundredths of an Å off its own minimum, or still the last one's. One k-point can split bonds that should be equal, by as much as 6% for a soft centre in a narrow gap, and so a splitting of that size doesn't show a real distortion. A guest's move off its site may be false too. Orbitals are Kohn–Sham ones at the supercell's one k-point, which misses the band edges, and count from that functional's own valence-band top with no correction for the cell's charge, so they aren't transition levels. The nearest atoms needn't all be bonded.", "host_band_edges_on_r²SCAN+rVV10's_structure_with_the_mean_potentials_aligned": {"r²SCAN+rVV10": {"valence_band_top_eV": 0.0, "conduction_band_bottom_eV": 0.74}, "HSE06": {"valence_band_top_eV": -0.17, "conduction_band_bottom_eV": 0.87}}, "host_static_permittivity_in_r²SCAN_principal_values": [13.6, 13.6, 13.6], "r²SCAN+rVV10": {"moments_and_shares": "within VASP's atomic spheres", "nearest_atoms_of_the_replaced_atom_Å": {"As": [2.48, 2.48, 2.48, 2.48]}, "by_charge": {"+1": {"no_atom_moved_in_this_functional": true, "nearest_atoms_Å": {"As": [2.59, 2.6, 2.6, 2.6]}, "guest_off_its_site_Å": 0.02, "largest_move_of_a_host_atom_Å": 0.14, "the_cell's_moment_μB": 0, "highest_filled_orbital": {"eV": -0.56, "percent_on_the_guest": 2}, "lowest_empty_orbital": {"eV": 1.29, "percent_on_the_guest": 66}}}}, "HSE06": {"moments_and_shares": "Hirshfeld's and Voronoi's, in our DFT code", "nearest_atoms_of_the_replaced_atom_Å": {"As": [2.48, 2.48, 2.48, 2.48]}, "by_charge": {"+1": {"nearest_atoms_Å": {"As": [2.61, 2.61, 2.62, 2.62]}, "guest_off_its_site_Å": 0.02, "largest_move_of_a_host_atom_Å": 0.15, "the_cell's_moment_μB": 0, "highest_filled_orbital": {"eV": -0.61, "percent_on_the_guest": 1}, "lowest_empty_orbital": {"eV": 1.69, "percent_on_the_guest": 51}}}}, "DD-RSH-CAM": {"moments_and_shares": "Hirshfeld's and Voronoi's, in our DFT code", "nearest_atoms_of_the_replaced_atom_Å": {"As": [2.48, 2.48, 2.48, 2.48]}, "by_charge": {"+1": {"no_atom_moved_in_this_functional": true, "nearest_atoms_Å": {"As": [2.59, 2.6, 2.6, 2.6]}, "guest_off_its_site_Å": 0.02, "largest_move_of_a_host_atom_Å": 0.14, "the_cell's_moment_μB": 0, "highest_filled_orbital": {"eV": -0.6, "percent_on_the_guest": 1}, "lowest_empty_orbital": {"eV": 1.75, "percent_on_the_guest": 48}}}}}, "structure": {"host": {"relaxed_in": "r²SCAN+rVV10", "relaxed_by": "our DFT code", "cell": {"a": 5.973}, "sites": [["In", "3c", 0, 0.5, 0.5], ["Al", "1a", 0, 0, 0], ["As", "4e", 0.2392, 0.2392, 0.2392]], "starting_structure": "an ordered model of a disordered alloy, made by putting other elements into a structure from the Materials Project or the Crystallography Open Database and relaxing it with the learned potential PET-OMat"}, "defect_in_r²SCAN+rVV10": {"supercell_vectors_Å": [[-5.973, -5.973, 5.973], [-5.973, 5.973, 5.973], [-5.973, 0.0, -11.945]], "the_16_nearest_atoms_from_the_guest_by_charge_Å": {"+1": [["As", 1.48, -1.51, -1.5], ["As", -1.49, -1.52, 1.48], ["As", -1.5, 1.48, -1.52], ["As", 1.5, 1.49, 1.51], ["In", -3.03, 0.0, 3.01], ["In", -3.04, 3.0, 0.0], ["In", 3.03, 3.01, -0.02], ["In", -0.01, 3.02, 3.03], ["In", 3.03, -0.03, 3.02], ["In", 0.03, -3.04, 3.02], ["In", 3.02, -3.04, 0.01], ["In", 0.01, 3.02, -3.05], ["In", 3.03, -0.01, -3.03], ["In", -3.03, -3.05, -0.03], ["In", -3.04, -0.03, -3.04], ["In", -0.03, -3.04, -3.04]]}}}, "notes": {"on all the methods": ["Charges from +1 to −3 were calculated, in a supercell of 48 atoms whose images lie 10.3 Å apart. There, at one mean-value k-point, away from Γ, VASP relaxed 35 defect structures with PBEsol, and then, with r²SCAN+rVV10, the best at each charge that the defect held. A relaxation stops, often at its first step in the second functional, once it is predicted to gain under 4 meV more in the first or 8 meV in the second (16 after its first step), and that gain is counted. One that runs out of steps may have up to 50 meV left. The size correction (after Kumagai and Oba) uses a static permittivity of 13.6. Of the structures in PBEsol, 8 began from random distortions, at charges of +1 and 0. Where PBEsol left other forms near the best there, the lowest few were relaxed in r²SCAN+rVV10 too. Last, three in PBEsol began from the best structure of a nearby charge. That stage found no clearly lower state that is counted.", "Only the nearest neighbours are listed, so longer bonds may be left out.", "Every value leaves out spin–orbit coupling, which in r²SCAN+rVV10 narrows the host's gap by 0.10 eV (14%).", "The host was relaxed with its symmetry kept. On a coarser k-mesh that both codes took, VASP's gap with the supercell's PAW files differs from our DFT code's in HSE06 by −0.013 eV (−1.3%), and in DD-RSH-CAM by −0.074 eV (−6.4%). The conduction-band bottom is set by our DFT code's gap, so depths below it from VASP's cells would change by as much against VASP's own.", "DD-RSH-CAM's share of exact exchange comes from the electronic permittivity in r²SCAN, and wasn't made self-consistent. Fitted to the screening in the random-phase approximation on r²SCAN's bands, its inverse range is 1.17 Å⁻¹.", "The search can still miss a lower structure. In 91 settled defects of a random sample, twelve further random starting structures at each charge that they held lowered the least energy at some Fermi level by over 0.1 eV in 11, in r²SCAN's first supercell. The median of those falls was 0.4 eV (17% of the gap), and the largest 1.9 eV. Counting unstable charges too, 27 of 424 states fell by over 0.1 eV. This record's values include no such further random structures.", "To scale any error here, 0.1 eV is 9.6% of this crystal's gap in HSE06. The tests and other runs of ours that the methods' notes cite mostly used earlier builds of the programs."], "on r²SCAN+rVV10": ["Aligned by the mean electrostatic potential, HSE06's valence-band top lies 0.17 eV below r²SCAN+rVV10's, and its conduction-band bottom 0.13 eV above r²SCAN+rVV10's, whose gap is 0.74 eV with the supercell's settings. Unless it is said below, a deep level stays put while those edges move, so its depth changes by that edge's shift.", "With r²SCAN+rVV10, VASP also relaxed the states that are stable or nearly so in a larger supercell, of 96 atoms whose images lie 14.6 Å apart, and corrected them likewise. That changed their energies by −0.11 eV at +1 and −0.06 eV at 0. In that cell they and the perfect crystal were last relaxed with four k-points in place of one, which by itself changed their energies by up to 0.06 eV. The results include those changes, while the structures are the first cell's. Any other charge takes the change of the nearest one that was repeated. Counting from the valence-band top, the first cell alone gave (+1/0) shallow, under 0.01 eV from the conduction-band bottom by a hydrogen-like model. A still larger cell might move the formation energy by up to as much again, either way.", "The level (+1/0) is shallow: no deeper state of its electron was found by a search that began in PBEsol, and a hydrogen-like model with a calculated band mass of 0.076 free-electron masses binds it by under 0.01 eV.", "At a charge of +1, it has 4 As at 2.60 Å, where Al had 4 As at 2.47 Å.", "These energies put the crystal 8 meV per atom above its competing phases of other formulas, which is within the functional's error, so it is taken as level with them, which narrows the chemical potentials' range or fixes them.", "Where Zr has a partly filled d or f shell, its levels are less sure, since r²SCAN misplaces such a shell.", "With the Fermi level at the valence-band top, the formation energy is 4.04 eV at a charge of −1, 6.26 eV at −2 and 8.56 eV at −3. By these runs those charges are never stable, and in a larger cell the defect may not keep them.", "The chemical potentials rest on energies at 0 K in r²SCAN+rVV10, by our DFT code, of the elements, the host and any competing phases, each relaxed within its symmetry and searched for lower magnetic states in small cells. Those phases were picked from lists of known and predicted crystals by earlier calculations and learned potentials' estimates, so one may have been missed. Unmeasured cells that seem to be only the host with a little of the guest weren't counted.", "The formation energy depends only on the difference between the two chemical potentials, and other pairs may give the same."], "on HSE06": ["Our DFT code then relaxed the perfect cell and five of the defect's structures in HSE06, on the same lattice but without dispersion forces. The perfect cell's atoms hardly moved. The valence-band top and the gap of 1.04 eV are HSE06's by our DFT code for the crystal's own cell, whose atoms were relaxed likewise, but on a k-mesh and with its symmetry kept. That hardly changed the gap.", "At each structure's end our DFT code searched for a lower electronic state, with the net spin free. The atoms were held in that search, so it can miss a state that is lower only once they have moved. For the states that count it found none more than 0.03 eV lower.", "With r²SCAN+rVV10, VASP also relaxed the states that are stable or nearly so in a larger supercell, of 96 atoms whose images lie 14.6 Å apart, and corrected them likewise. That changed their energies by −0.11 eV at +1 and −0.06 eV at 0. In that cell they and the perfect crystal were last relaxed with four k-points in place of one, which by itself changed their energies by up to 0.06 eV. HSE06 wasn't run in that cell, and its energies at those charges are given the same changes. Any other charge takes the change of the nearest one that was repeated.", "As the Fermi level rises through the gap, the defect's charge goes from +1 to 0. (+1/0) is shallow: no deeper state of its electron was found, and a hydrogen-like model with a calculated band mass of 0.076 free-electron masses binds it by under 0.01 eV. No negative state was found to be stable in the gap.", "Counting from the valence-band top, the study from r²SCAN+rVV10's energies, in the same gap, has (+1/0) shallow, under 0.01 eV from the conduction-band bottom by a hydrogen-like model.", "At a charge of +1, it has 4 As at 2.61 Å, where Al had 4 As at 2.47 Å.", "The defect's own relaxation in HSE06 gained 0.01 eV at +1, 0.00 eV at 0, 0.00 eV at −1, 0.03 eV at −2 and 0.02 eV at −3.", "Where Zr has a partly filled d or f shell, its levels are less sure, since its starting structures and spins come from semilocal functionals, and a hybrid too can misplace such a shell.", "A shallow level's depth isn't the hybrid's own, since the model takes the mass and permittivity that the study in r²SCAN used."], "on DD-RSH-CAM": ["Our DFT code then relaxed the perfect cell and five of the defect's structures in DD-RSH-CAM, on the same lattice but without dispersion forces. The perfect cell's atoms hardly moved. The valence-band top and the gap of 1.15 eV are DD-RSH-CAM's by our DFT code for the crystal's own cell, whose atoms were relaxed likewise, but on a k-mesh and with its symmetry kept. That hardly changed the gap. DD-RSH-CAM's share of exact exchange falls from 100% at short range to 9% at long range, which is the inverse of the crystal's electronic permittivity, and is half way between at 0.4 Å.", "At each structure's end our DFT code searched for a lower electronic state, with the net spin free. The atoms were held in that search, so it can miss a state that is lower only once they have moved. For the states that count it found none more than 0.03 eV lower.", "With r²SCAN+rVV10, VASP also relaxed the states that are stable or nearly so in a larger supercell, of 96 atoms whose images lie 14.6 Å apart, and corrected them likewise. That changed their energies by −0.11 eV at +1 and −0.06 eV at 0. In that cell they and the perfect crystal were last relaxed with four k-points in place of one, which by itself changed their energies by up to 0.06 eV. DD-RSH-CAM wasn't run in that cell, and its energies at those charges are given the same changes. Any other charge takes the change of the nearest one that was repeated.", "As the Fermi level rises through the gap, the defect's charge goes from +1 to 0. (+1/0) is shallow: no deeper state of its electron was found, and a hydrogen-like model with a calculated band mass of 0.076 free-electron masses binds it by under 0.01 eV. No negative state was found to be stable in the gap (though the crossing (+1/−1) lies only 0.43 eV inside the conduction band).", "Counting from the valence-band top, the study from r²SCAN+rVV10's energies, in HSE06's gap of 1.0 eV, has (+1/0) shallow, under 0.01 eV from the conduction-band bottom by a hydrogen-like model.", "At a charge of +1, it has 4 As at 2.60 Å, where Al had 4 As at 2.47 Å.", "The defect's own relaxation in DD-RSH-CAM gained 0.00 eV at +1, 0.00 eV at 0, 0.00 eV at −1, 0.02 eV at −2 and 0.02 eV at −3.", "Where Zr has a partly filled d or f shell, its levels are less sure, since its starting structures and spins come from semilocal functionals, and a hybrid too can misplace such a shell.", "A shallow level's depth isn't the hybrid's own, since the model takes the mass and permittivity that the study in r²SCAN used."]}, "run_times": ["HSE06 single point, with a search for lower states, in our DFT code (48 atoms): 138 s on 8 vCPUs (AMD EPYC).", "HSE06 relaxation, with a search for lower states, in our DFT code, 6 runs (48 atoms): 60 to 752 s each on 8 vCPUs (AMD EPYC, Intel Xeon).", "HSE06 band edges of the host in our DFT code (8 atoms): 7 s on 16 vCPUs (AMD EPYC).", "HSE06 relaxation of the host's own cell in our DFT code (8 atoms): 22 s on 8 vCPUs (Intel Xeon).", "HSE06 band edges of the host in our DFT code (8 atoms): 18 s on 8 vCPUs (AMD EPYC).", "DD-RSH-CAM single point, with a search for lower states, in our DFT code (48 atoms): 179 s on 8 vCPUs (AMD EPYC).", "DD-RSH-CAM relaxation, with a search for lower states, in our DFT code, 6 runs (48 atoms): 82 to 1,018 s each on 8 vCPUs (AMD EPYC, Intel Xeon).", "DD-RSH-CAM band edges of the host in our DFT code (8 atoms): 8 s on 16 vCPUs (AMD EPYC).", "DD-RSH-CAM relaxation of the host's own cell in our DFT code (8 atoms): 57 s on 8 vCPUs (Intel Xeon).", "DD-RSH-CAM band edges of the host in our DFT code (8 atoms): 63 s on 8 vCPUs (Intel Xeon).", "HSE06 single point of a reference in our DFT code, 2 runs (1 to 2 atoms): 11 to 18 s each on 8 vCPUs (AMD EPYC).", "r²SCAN+rVV10 single point, with a search for lower states, in our DFT code, 2 runs (48 atoms): 31 to 119 s each on 8 vCPUs (AMD EPYC, Intel Xeon).", "r²SCAN+rVV10 single point of a reference in our DFT code, 2 runs (1 to 2 atoms): 4 to 17 s each on 8 vCPUs (AMD EPYC, Intel Xeon)."]}